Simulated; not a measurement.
{"formula": "Sr2RhTaO6", "space_group": "I4/m", "property": "point defect", "of": {"defect": "Sr vacancy"}, "method": {"name": "r²SCAN supercell at one k-point, searched from several starting structures in PBEsol, corrected for its size, and set against HSE06's band edges", "program": "VASP 6.6.1, with our DFT code for the band edges and the permittivity, and pydefect 0.10.1 for the correction"}, "notes": ["Charges from +2 to −2 were calculated, in a supercell of 60 atoms whose images lie 9.7 Å apart. There, at one mean-value k-point, away from Γ, VASP relaxed 28 defect structures with PBEsol, and then, with r²SCAN, the best at each charge that the defect held. A relaxation stops, often at its first step in the second functional, once it is predicted to gain under 4 meV more in the first or 8 meV in the second, and that gain is counted. One that runs out of steps may have up to 50 meV left. The size correction (after Kumagai and Oba) uses a static permittivity of 18 to 21 by axis.", "The band edges are HSE06's, by our DFT code, 3.0 eV apart. Aligned by the mean electrostatic potential, HSE06's valence-band top lies 0.98 eV below r²SCAN's, and its conduction-band bottom 0.54 eV above r²SCAN's, whose gap is 1.50 eV with the supercell's settings. These values leave out spin–orbit coupling, which narrows the ground state's gap by 0.04 eV. Unless it is said below, a deep level stays put while those edges move, so its depth changes by that edge's shift.", "The remaining notes are on the crystal's structure and ground state.", "In our tests on compounds of Rh, Ir, Pd, Pt or Au with oxygen or a halogen, the gap in r²SCAN was typically 30 to 50% narrower than HSE06's, which may itself be too wide."], "caution": "Some of these results are doubtful; see the notes after them.", "values": {"stable_charges": null, "transition_levels": null, "formation_energy_with_fermi_level_at_valence_band_top_eV": null, "formation_energy_with_fermi_level_in_mid_gap_eV": null}, "structure": {"cell": {"a": 5.593, "c": 8.001}, "sites": [["Sr", "4d", 0, 0.5, 0.25], ["Rh", "2a", 0, 0, 0], ["Ta", "2b", 0, 0, 0.5], ["O", "4e", 0, 0, 0.2534], ["O", "8h", 0.2157, 0.2913, 0]], "relaxed_in": "r²SCAN", "starting_structure": "a calculated one, made by putting other elements into a structure from the Materials Project or the Crystallography Open Database and relaxing it with the learned potential PET-OMat"}, "ground_state": {"method": "r²SCAN", "program": "our DFT code", "energy_above_hull_meV_per_atom": 0, "magnetic_order": "none"}, "notes_on_the_results": {"notes": ["The defect's levels aren't settled, since at a charge of 0 the whole cell rearranged. Started from the same rearrangement, the perfect supercell gains nothing that matters in PBEsol, so the rearrangement is the defect's own, and reaches too far for this cell.", "The study goes on without counting those runs of the defect, so none of the numbers below is settled. As the Fermi level rises through the gap, the defect's charge goes from 0 to −1, then −2. (0/−1) isn't settled: at a charge of 0, a state that holds its hole may be missing. (−1/−2) isn't settled: at a charge of −1, no state was found that holds its hole, but with a calculated band mass of 2.7 free-electron masses that would be bound too tightly for a hydrogen-like model. It isn't known whether the defect can turn positive.", "At a charge of −2, its 12 nearest O (at first 2.61 to 3.03 Å away) move about 0.1 Å outwards.", "Formation energy, not settled: 0.41 eV with the Fermi level in mid-gap (3.10 eV or less at the valence-band top and −2.61 eV at the conduction-band bottom), under the conditions of growth that favour the defect most, with a chemical potential, counted from the element at 0 K, of −5.67 eV for Sr, in equilibrium with O₂ gas at 1000 K and 1 bar, solid Sr₃Rh₁₆O₃₂ from the Materials Project and solid Sr₂Ta₂O₇ from the Materials Project. Under the conditions that favour it least, it costs 1.43 eV more. Where the energy is below zero, the defect would form until it had moved the Fermi level.", "At a charge of +2 and 0 at least one starting structure didn't settle, or rearranged the whole cell, and is left out. At a charge of 0 or above, the vacancy's holes can bond the anions around it in many ways. So further starting structures brought those anions together, or moved one towards the empty site. The most promising new structures, if any, were also relaxed in r²SCAN, and count where it finds them clearly lower. A still lower one isn't ruled out.", "These further numbers aren't settled. With a calculated band mass of 2.7 free-electron masses, a hydrogen-like model would bind the hole at a charge of −1 by roughly 0.35 eV, though it doesn't hold for so tight an orbit.", "Another form of this crystal is 1 meV per atom lower, so this one may be unstable to a distortion that this supercell can't hold."], "on_the_method": {"known_error": "This sort of defect wasn't checked systematically, but donors' levels deeper than 0.1 eV were 0.4 eV from measured ones on average, and anion vacancies' 0.6 eV; formation energies were 0.5 eV off for Schottky and Frenkel pairs, nearly all in halides, and a like calculation of neutral oxygen vacancies was 0.8 eV off."}}, "run_times": {"this_property": ["Our DFT code, HSE06 single point with band energies (10 atoms, 4×4×4 k-mesh, bands at 3 k-points): 24 s on 16 vCPUs (AMD EPYC).", "Our DFT code, r²SCAN single point with band energies (10 atoms, 6×6×6 k-mesh, bands at 4 k-points): 12 s on 4 vCPUs (AMD EPYC).", "Our DFT code, r²SCAN DFPT Γ-point phonons, permittivity and Born charges with their ground state (10 atoms, 5×5×5 k-mesh, further k-points of its own for the field's response): 26 s on 16 vCPUs (AMD EPYC).", "pydefect, finite-size charge corrections, 17 runs: 2 to 3 s each on 4 vCPUs (AMD EPYC), summing to 37 s.", "Its runs, timed or not, include those on the perfect crystal, and any on an element, but not those behind its hull of competing phases."]}}